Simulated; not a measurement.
{"property": "XPS core-level shifts at a defect", "host": "zinc-blende InP", "formula": "InP", "space_group": "F-43m", "defect": "Li on a site of In", "symbol": "Li_In(-2)", "charge": -2, "series": ["Core-level shifts of the host's atoms around a guest on a site of In in zinc-blende InP"], "method": "Every value is calculated by DFT, and not measured, in the plane-wave PAW program VASP 6.6.1. The cell has 216 sites, on a lattice from r²SCAN in our DFT code, with one mean-value k-point, a cutoff of 320 eV and the PAW files In, Li_GW and P_GW. The In that gets a hole has In_d instead, whose d shell is in the valence, both with the hole and without, but not in the relaxation or the table of atoms. The start is the lowest state of this charge in an earlier search of many sites, shapes and spins, in r²SCAN and HSE06. Its relaxation is in the meta-GGA r²SCAN, as a closed shell. That state's bonds, charges and core levels are used to choose at most three atoms, within 5.5 Å of the defect. On that structure, r²SCAN, the screened hybrid HSE06 and the GGA PBEsol give each one's binding energy as the difference of two total energies (ΔSCF), without and with a whole core hole. Its electron leaves the cell, the valence electrons relax, and the atoms and the other core electrons are held. The hole has no spin, and there is no spin–orbit coupling. Such an energy holds a constant of the PAW file, so only its shift is given, from a reference in the same supercell. Our own code aligns each cell with the perfect one by its far atoms' core levels, and takes out the potential of a charged defect's images, as Kumagai and Oba's point charges (Phys. Rev. B 89, 195205) in the crystal's calculated static permittivity. Bader charges are from critic2, with the smooth valence density summed in the whole density's basins, so they can differ from all-electron ones. The warm-ups start from neutral atoms' density, which in a charged cell draws a harmless warning from VASP's mixer (BRMIX).", "definitions": "A positive shift is to a higher binding energy. It's that between two peaks of one sample, with one Fermi level, in the limit of few defects. A defect that moves the Fermi level also moves all the peaks together, which isn't counted. A charged defect's own potential is counted, with no screening by free carriers or by a nearby defect of the other sign. The initial-state part is from the Kohn–Sham core level in the ground state, and the screening part is the rest, which is negative where the electrons screen the hole better than at the reference. The final state is the one that an SCF with a closed shell reached, and there are no satellites, widths or intensities. Few atoms lie beside a dilute defect, so a shift doesn't show that its peak could be seen. A small v is a vacancy.", "lab_check": "This method missed its lab check, whose mark was a mean miss of 25%. On 36 shifts of a host's atom with one or two known bonds changed, r²SCAN's mean miss was 0.63 eV, or 56% of the measured shifts' mean size (59% in HSE06 and 52% in PBEsol). Of the 34 that were measured at 0.3 eV or more, it gave 33 the right sign and 1 almost no shift, but it gave the smaller shift of Si–H in silicon the wrong sign. All are lines of O, C, Si, Ge or As, so no metal's line was checked, and none was measured at a lone defect in a bulk crystal. They are of the same bond at a surface, at an interface or in a film, where its strain, screening and charge differ. Our shift was too large in 13 of the 14 where our defect was charged (mostly O–H), and too small in 15 of the 22 where it was neutral. On 6 shifts between two forms of a guest, mostly in heavily doped or implanted samples, r²SCAN's mean miss was 2.55 eV (89%), with every sign right. Most of that miss is from two shifts in SiO₂ between forms of opposite charge, which it made about 2.5 times too large.", "known_error": "In our tests in r²SCAN, a cell about twice as large moved 35 shifts at 16 charged defects by a mean 0.02 eV (1.5% of their mean size) and at most 0.08, and 12 shifts at 6 neutral ones by a mean 0.04 eV (6%) and at most 0.15, at a deep defect in silicon. A cutoff of 600 eV with harder PAW files for the light elements moved 20 shifts by a mean 0.01 eV (0.7%). Like atoms' core levels in the perfect cells differ by up to 0.04 eV, and mostly by under 0.01, so a shift of under 0.1 eV means little. Searching 47 defects again, with three times the random moves, found a state that was over 0.1 eV lower at 5 of their 154 stable charges (3%), all in oxides.", "notes": ["Li's own line isn't given, as this defect is the reference for Li's other forms in this crystal.", "With one k-point, atoms that should be alike beside a deep defect in silicon can differ in their places and shifts, and the most shifted of them is the one given. This host's narrow gap probably gives it the same error.", "In our tests on a few gas molecules, the frozen core of this PAW file for P made P 2p shifts about 8% larger than all-electron ΔSCF's in PySCF."], "lines": [{"line": "P 2p", "atom": "P2", "which": "the P whose bonds the defect changes most, or one of several such, which is on or near a site of its own, 2.4 Å from the nearest part of the defect", "neighbours_in_r²SCAN": "1 Li at 2.43 Å and 3 In at 2.52 Å", "Bader_charge_in_r²SCAN_e": -0.89, "against": "the line of P in the perfect crystal", "shift_eV": {"r²SCAN": -1.02, "HSE06": -1.05, "PBEsol": -0.95}, "agreement_between_methods": "The three methods agree on the sign. They span 0.10 eV, or 10% of their mean size.", "parts_in_r²SCAN_eV": {"initial_state": -1.08, "screening": 0.06}, "alignment_and_images_included_in_r²SCAN_eV": -0.38, "reference_sites_in_r²SCAN": [{"neighbours": "4 In at 2.56 Å", "Bader_charge_e": -0.82}]}, {"line": "In 3d", "atom": "In10", "which": "of the In at and around the defect, the one with the largest initial-state shift, which is on or near a site of its own, 4.1 Å from the nearest part of the defect", "neighbours_in_r²SCAN": "4 P at 2.52 to 2.58 Å", "Bader_charge_in_r²SCAN_e": 0.81, "against": "the line of In in the perfect crystal", "shift_eV": {"r²SCAN": -0.57, "HSE06": -0.59, "PBEsol": -0.53}, "agreement_between_methods": "The three methods agree on the sign. They span 0.06 eV, or 11% of their mean size.", "parts_in_r²SCAN_eV": {"initial_state": -0.58, "screening": 0.01}, "alignment_and_images_included_in_r²SCAN_eV": -0.38, "reference_sites_in_r²SCAN": [{"neighbours": "4 P at 2.56 Å", "Bader_charge_e": 0.82}]}], "structure_in_r²SCAN": {"shape": "One Li lies on a 4-fold site of In, with 4 P at 2.43 Å.", "largest_force_eV_per_Å": 0.03, "triplet_above_the_closed_shell_at_this_structure_and_k_point_eV": 1.65, "nearest_and_most_shifted_atoms": {"columns": "atom, x, y and z (Å from the defect's middle), Bader charge (e), and initial-state shift (eV; In 3d and P 2p) from its own site in the perfect crystal, or for one of the defect's own atoms from its reference. The initial-state shifts of In are rough here, with the d shell frozen, which has moved them by up to 0.6 eV, or more than their size", "rows": ["Li1 0.000 0.000 0.000 +0.82 –", "P2 1.395 1.409 1.396 -0.89 -1.08", "P3 -1.409 -1.396 1.395 -0.89 -1.08", "P4 1.395 -1.396 -1.410 -0.89 -1.08", "P5 -1.403 1.403 -1.403 -0.89 -1.08", "In6 2.899 -2.900 -0.064 +0.81 -0.57", "In7 2.900 0.063 2.900 +0.81 -0.57", "In8 -0.064 -2.900 2.900 +0.81 -0.57", "In9 2.901 2.911 0.051 +0.81 -0.57", "In10 2.901 -0.052 -2.911 +0.81 -0.57", "In11 0.051 2.911 2.901 +0.81 -0.57", "In12 -2.912 -0.052 2.901 +0.81 -0.57", "In13 -2.911 -2.901 0.051 +0.81 -0.57", "In14 0.051 -2.902 -2.912 +0.81 -0.57", "In15 -0.062 2.909 -2.909 +0.81 -0.57", "In16 -2.910 0.062 -2.909 +0.81 -0.57"]}, "primitive_cell_Å": ["2.9534 -2.9534 0.0000", "-2.9534 0.0000 -2.9533", "2.9534 2.9534 0.0000"], "supercell_matrix": [[-3, -6, -3], [-3, 0, 3], [-3, 0, -3]], "nearest_image_Å": 17.7}, "run_times": ["r²SCAN relaxation in VASP, with core levels and a triplet's single point (216 atoms): 995 s on 16 vCPUs (AMD EPYC).", "r²SCAN relaxation of the perfect cell in VASP, with core levels (216 atoms): 286 s on 16 vCPUs (Intel Xeon).", "r²SCAN single point in VASP, and its Bader charges in critic2, 2 runs (216 atoms): 446 s each on 16 vCPUs (AMD EPYC, Intel Xeon).", "r²SCAN single points without a core hole and with each, in VASP, from a semilocal warm-up, 4 runs (216 atoms): 763 to 1,050 s each on 16 vCPUs (AMD EPYC).", "HSE06 single point without a core hole, in VASP, from a semilocal warm-up, 4 runs (216 atoms): 2,017 to 3,120 s each on 16 vCPUs (AMD EPYC).", "HSE06 single point with a core hole, in VASP, from a semilocal warm-up, 4 runs (216 atoms): 2,287 to 2,832 s each on 16 vCPUs (AMD EPYC, Intel Xeon).", "PBEsol single points without a core hole and with each, in VASP, from a semilocal warm-up, 4 runs (216 atoms): 291 to 715 s each on 16 vCPUs (AMD EPYC, Intel Xeon).", "PBEsol single point without a core hole, in VASP, from a semilocal warm-up (216 atoms): 126 s on 16 vCPUs (Intel Xeon)."]}